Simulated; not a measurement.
{"formula": "Sc2Fe5SiB2", "space_group": "Pbam", "property": "Bader charges", "method": {"name": "r²SCAN, with Bader's analysis of the density", "program": "our DFT code", "known_error": "In our tests on over 100 crystals, our DFT code's and VASP's mean charges of an element differed by 0.01 e in the median, and by about 0.3 e at most, in perchlorates, where our DFT code's match a calculation with all the electrons."}, "notes": ["A Bader charge is not an oxidation state: in a salt it's usually smaller, and in an alloy it also counts how the atoms share the space.", "Our own script averages the atoms' charges, and gives any maximum of the density on a bond between two like atoms of a non-metal or metalloid to those atoms.", "Electrons between the atoms, as in an electride, count as an atom's unless the density has a maximum there.", "The remaining notes are on the crystal's structure and ground state.", "r²SCAN puts the magnetic metals Cr, Fe and Co too low in energy beside many of their compounds, so one that has been made can seem unstable, most of all where that element is among its competing phases.", "r²SCAN can give a metal moments that are too large, or that the real one lacks, and can choose the wrong order."], "caution": "The crystal's structure or ground state is in some doubt; see the notes after the results.", "values": {"mean_charges_e": {"Sc": 1.49, "Fe": -0.17, "Si": -0.33, "B": -0.89}, "mean_basin_volumes_Å3": {"Sc": 9.6, "Fe": 12.2, "Si": 14.3, "B": 9.6}}, "structure": {"cell": {"a": 8.479, "b": 8.927, "c": 3.007}, "sites": [["Sc", "4g", 0.1925, 0.1518, 0], ["Fe", "2b", 0, 0, 0.5], ["Fe", "4h", 0.0443, 0.7112, 0.5], ["Fe", "4h", 0.2132, 0.4117, 0.5], ["Si", "2c", 0, 0.5, 0], ["B", "4g", 0.1121, 0.8714, 0]], "relaxed_in": "r²SCAN", "starting_structure": "a calculated one from the Alexandria database"}, "ground_state": {"method": "r²SCAN", "program": "our DFT code", "energy_above_hull_meV_per_atom": 181, "magnetic_order": "antiferromagnetic", "kind_of_order_is_decided_in_this_method": false}, "notes_on_the_results": {"notes": ["The remaining notes are on the crystal's structure and ground state.", "The crystal's relaxation began in space group P4/mbm with 20 atoms in the primitive cell, and didn't keep that symmetry.", "The magnetic order is undecided, since the lowest states are too close to rank with confidence.", "Against the structure on which the magnetic orders were first compared, the lowest one's relaxation strains the crystal by up to 2.6% and shifts atoms by up to 0.25 Å."]}, "run_times": {"this_property": ["Our DFT code, r²SCAN single point with Bader charges (20 atoms, 400 k-points, spin-polarised): 2.9 min on 16 vCPUs (Intel Xeon)."]}}